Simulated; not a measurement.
{"formula": "Sc8Au2C3N3", "space_group": "P-3m1", "property": "Mössbauer parameters", "of": {"nucleus": "197Au"}, "method": {"name": "r²SCAN", "program": "dft", "known_error": "Those of linear gold(I) were 11 to 38% too small, and those of square-planar gold(III) up to 1.9 mm/s off, most of all where the measured one is near zero."}, "notes": ["Spin–orbit coupling is left out, which can move the gradients at and beside Au. In our tests it moved some heavy elements' by next to nothing, and Bi's in Bi₂Se₃ by over half.", "The line was fitted to shifts from −1.47 to +2.45 mm/s, so one outside that range may be further off."], "structure": {"cell": {"a": 3.285, "c": 24.284}, "sites": [["Sc", "2c", 0, 0, 0.161], ["Sc", "2c", 0, 0, 0.3466], ["Sc", "2d", "1/3", "2/3", 0.0553], ["Sc", "2d", "1/3", "2/3", 0.449], ["Au", "2d", "1/3", "2/3", 0.2584], ["C", "1a", 0, 0, 0], ["C", "2d", "1/3", "2/3", 0.8825], ["N", "1b", 0, 0, 0.5], ["N", "2d", "1/3", "2/3", 0.6082]], "relaxed_in": "r²SCAN", "starting_structure": "a calculated one from the Open Quantum Materials Database"}, "values": {"sites": {"Au": {"isomer_shift_mm_per_s": null, "quadrupole_splitting_mm_per_s": 1.81, "Vzz_1e21_V_per_m2": 17.0, "asymmetry": 0, "Vzz_axis": "along c"}}}, "ground_state": {"method": "r²SCAN", "program": "dft", "energy_above_hull_meV_per_atom": 114, "magnetic_order": "none"}, "notes_on_the_results": {"notes": ["The parameters are for atoms at rest. Velocities are for the γ ray of 77.3 keV. The splitting has the sign of eQVzz, for the ground level's tabulated quadrupole moment Q of +547 mb (Stone, IAEA, INDC(NDS)-0833, 2021).", "At Au the isomer shift comes out as +6.78 mm/s.", "At Au, a coarser mesh of k-points changes the quadrupole splitting by 0.12 mm/s.", "By Löwdin's projections in the DFT code, Au's d orbitals hold 9.70 electrons, and dxy + dx²−y² − (dxz + dyz)/2 − dz² is +0.05, with z along the axis of Vzz. These counts move charge from anions to cations, so they compare only between sites with like neighbours, and to about 0.03 electron. A positive imbalance makes Vzz more positive, but uneven p orbitals, which aren't counted, often outweigh it.", "The isomer shift is against a source in Pt, from the density at the nucleus by a straight line that is fitted to the measured shifts of 12 sites. It misses those by nearly a fifth of their range, so the shift isn't given as a value."]}, "run_times": {"this_property": ["r²SCAN single point with electric field gradients (16 atoms, 882 k-points): 1.8 min on 4 vCPUs (Intel Xeon).", "r²SCAN single point with electric field gradients on a coarser k-mesh as a check (16 atoms, 450 k-points): 30 s on 4 vCPUs (Intel Xeon).", "r²SCAN single point (16 atoms, 512 k-points): 9 s on 16 vCPUs (AMD EPYC).", "Together these used 12 vCPU-minutes."]}}